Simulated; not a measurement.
{"formula": "YNiGe3", "space_group": "Cmmm", "property": "sound speeds, the Debye temperature, and rough estimates of the thermal conductivity", "method": {"name": "Christoffel's equation for sound, starting from the crystal as relaxed in revPBE", "program": "dft", "run_in": "revPBE", "by_quantity": ["Debye temperature, longitudinal speed of sound, transverse speed of sound: revPBE, from the elastic constants"], "in_general": "The elastic constants, from strained cells in the ground state's own method, give the speeds and the Debye temperature. Cahill's model gives the conductivity of a glass, and Slack's formula a rough one for the crystal, with no scattering calculated and the anharmonicity guessed from Poisson's ratio. In our test on 51 measured crystals, with r²SCAN's elastic constants, Slack's was typically off by a factor of 2.6, either way. The ground state's own program gives the stresses. Our own scripts fit the elastic constants to them, and apply the published formulas."}, "caution": "Some of these results are doubtful; see the notes after them.", "structure": {"cell": {"a": 4.144, "b": 21.809, "c": 4.127}, "sites": [["Y", "4i", 0, 0.1691, 0], ["Ni", "4j", 0, 0.3895, 0.5], ["Ge", "4i", 0, 0.4426, 0], ["Ge", "4j", 0, 0.0576, 0.5], ["Ge", "4j", 0, 0.2834, 0.5]], "relaxed_in": "revPBE", "starting_structure": "a calculated one from the Materials Project"}, "values": {"longitudinal_sound_speed_of_a_polycrystal_in_km/s": 5.03, "shear_sound_speed_of_a_polycrystal_in_km/s": 2.93, "Debye_mean_of_the_sound_speeds_in_km/s": 3.23, "highest_sound_speed_in_any_direction_in_km/s": 5.78, "lowest_sound_speed_in_any_direction_in_km/s": 2.62, "acoustic_impedance_of_a_polycrystal_in_MRayl": 32.7, "Debye_temperature_from_the_elastic_constants_in_K": 363, "least_lattice_thermal_conductivity_at_300_K_by_Cahill's_model_in_W/(m_K)": 0.79, "lattice_thermal_conductivity_at_300_K_by_Slack's_formula_in_W/(m_K)": null}, "notes_on_the_results": {"notes": ["Sound, from the elastic constants by the DFT code's revPBE: in a polycrystal 5.03 km/s lengthwise and 2.93 in shear, from a bulk modulus of 90.2 GPa, a shear modulus of 55.8 GPa and a density of 6.51 g/cm³. Its acoustic impedance is 32.7 MRayl.", "The three waves' speeds in km/s are 4.88, 3.08 and 2.78 along a; 5.78, 3.08 and 2.62 along b; 4.87, 2.78 and 2.62 along c. Over all directions they range from 2.62 to 5.78.", "Debye temperature: 363 K, from a mean speed of 3.23 km/s, which is over the single crystal's directions and weights the slowest waves most.", "Cahill's model gives 0.79 W/(m K) at 300 K for the conductivity that its lattice would have as a glass, which is roughly the least that it could have.", "In revPBE it is a metal, whose electrons carry and scatter heat, so Slack's estimate is left out.", "A strain moves atoms by up to 0.13 Å, so a constant may depend on the strain's size."]}, "run_times": {"this_calculation": ["revPBE relaxation in a fixed cell for the elastic constants, 15 runs (10 atoms, 16×16×16 k-mesh): from 68 s (3 steps) to 12 min (9 steps) on 16 vCPUs, summing to 74 min.", "revPBE single point for the elastic constants (10 atoms, 16×16×16 k-mesh): 35 s on 16 vCPUs (AMD EPYC).", "Together these used 20 vCPU-hours."]}}